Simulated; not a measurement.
{"formula": "Na2LaNpS4", "space_group": "P2/m", "property": "orbital make-up of the electronic states", "method": {"name": "r²SCAN, with Löwdin's projections of the states", "program": "our DFT code", "known_error": "In our tests on 61 crystals, our DFT code and VASP agreed within 0.05 eV on a centre and 1 point on a share nine times in ten, but another choice of orbitals often changes a share by 10 to 60% of itself, and typically moves a centre by 0.1 eV, or by 0.3 for an early metal's d and 0.7 for a metal's p."}, "notes": ["Our DFT code projects the states on free atoms' orbitals, made orthogonal by Löwdin's method, and our own script averages over energy, so counts and shares are approximate.", "A shell's centre is the mean energy of the middle 80% of its filled states, over all its element's atoms, and its marks are the means around their 10% and 90% points. Its count includes its share of the bonds, so a formally empty shell has one too.", "In reality the 5f states of Np are much changed by spin–orbit coupling and by correlation, which are left out, so their figures are only a rough guide.", "The shares of the highest filled and the lowest empty state are means over any states that are degenerate with them. Those within 0.3 eV can differ, since a flatter band nearby can outweigh that state.", "The rest of the states lies in shells that aren't named, such as most elements' outer s, or in no orbital, as between the atoms. Most metals' empty p shells aren't projected on, so their neighbours' counts and shares take in part of that weight.", "The d shells of La and Np are wide enough to take in part of the neighbours' states, so their weight in the filled states can be too high.", "The f shell of La is empty in the free atom, so its count is mixed in from other states, and its weight in the filled states depends much on the projection.", "The remaining notes are on the crystal's structure and ground state.", "A partly filled 5f shell has several states in r²SCAN, and a calculation can end in one that is up to 0.1 eV per atom above the lowest, with another gap and another ranking of the magnetic orders.", "The ground state's moments on neptunium are the spins alone, without the orbital moments that spin–orbit coupling brings. The real moments on neptunium, and their order, may be quite different, or they may vanish.", "r²SCAN puts the filled 5f levels of neptunium too high and the empty ones too low, so the real gap may be much wider than r²SCAN's.", "r²SCAN can choose the wrong magnetic order, or give one to a crystal that really has none."], "values": {"filled_shells": {"La 5d": {"electrons_per_atom": 1.8, "centre_eV": null, "lower_mark_eV": null, "upper_mark_eV": -2.5}, "La 4f": {"electrons_per_atom": 0.2, "centre_eV": -2.61, "lower_mark_eV": -3.7, "upper_mark_eV": -1.5}, "Np 6d": {"electrons_per_atom": 1.9, "centre_eV": null, "lower_mark_eV": null, "upper_mark_eV": -2.8}, "Np 5f": {"electrons_per_atom": 4.2, "centre_eV": -0.72, "lower_mark_eV": -2.3, "upper_mark_eV": -0.4}, "S 3p": {"electrons_per_atom": 4.8, "centre_eV": -3.16, "lower_mark_eV": -4.2, "upper_mark_eV": -2.4}}, "shares_within_0.3_eV_of_the_valence_band_top_percent": {"Np 5f": 74, "S 3p": 18, "Np 6d": 3, "La 5d": 2, "La 4f": 1, "the rest": 2}, "shares_within_0.3_eV_of_the_conduction_band_bottom_percent": {"La 5d": 37, "Np 6d": 36, "S 3p": 10, "Np 5f": 6, "La 4f": 2, "the rest": 10}, "shares_of_the_highest_filled_state_percent": {"Np 5f": 73, "S 3p": 23, "La 5d": 2, "La 4f": 1, "the rest": 1}, "shares_of_the_lowest_empty_state_percent": {"Np 6d": 45, "La 5d": 36, "S 3p": 9, "the rest": 9}}, "structure": {"cell": {"a": 7.034, "b": 4.165, "c": 7.218, "beta": 109.99}, "sites": [["Na", "1a", 0, 0, 0], ["Na", "1f", 0, 0.5, 0.5], ["La", "1e", 0.5, 0.5, 0], ["Np", "1g", 0.5, 0, 0.5], ["S", "2m", 0.2641, 0, 0.7489], ["S", "2n", 0.2671, 0.5, 0.2611]], "relaxed_in": "r²SCAN", "starting_structure": "a calculated one from the Alexandria database"}, "ground_state": {"method": "r²SCAN", "program": "our DFT code", "energy_above_hull_meV_per_atom": null, "magnetic_order": "antiferromagnetic"}, "notes_on_the_results": {"notes": ["Part of La 5d lies far down, among the s bands, which pull its lower mark down to −12.4 eV, and can pull its centre too, which comes out at −4.36 eV, so neither is given as a value.", "Part of Np 6d lies far down, among the s bands, which pull its lower mark down to −12.8 eV, and can pull its centre too, which comes out at −4.79 eV, so neither is given as a value.", "Energies are from the valence-band top, and states are counted down to −12 eV, or −17 for La 5d, Np 6d and S 3p. A shell may have gaps between its marks, so its centre is a mean and needn't be a level. Weight in a distant band can pull a mark far out, and the centre too.", "The remaining notes are on the crystal's structure and ground state.", "The gap can differ in other magnetic orders that lie close in energy.", "The f electrons can settle in several states here, and a plain start needn't reach the lowest. So after a first relaxation and search of the magnetic orders, our DFT code searched for it, on coarse settings and with no symmetry imposed. The r²SCAN structure and order were then found again, starting from that search's orbitals. A lower state may still exist, as in a larger cell. The crystal isn't compared with competing phases, since their orbitals weren't searched in that way. The ground state wasn't run with spin–orbit coupling."]}, "run_times": {"this_property": ["Our DFT code, r²SCAN single point with density of states (16 atoms, 105 k-points, 416-point k-mesh for the density of states, spin-polarised): 2.2 min on 16 vCPUs (Intel Xeon)."]}}